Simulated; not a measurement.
{"fragment": "MoO2(acac)2", "formula": "MoC10H14O6", "covered_by": "H*, 16 in the cell, or 9.1 a nm²", "abbreviations": {"acac": "acetylacetonate, C5H7O2"}, "face": "Mo(110)", "about": "Part of a network of reactions for the thermal atomic layer deposition of Mo on itself. The slab was cut from the crystal at rev-vdW-DF2's lattice (a = 3.149 Å), and is 6.7 Å thick, with its lowest 50% of atoms held. In rev-vdW-DF2's tests of this slab with Cl, CO and an adatom, a finer k-mesh than the energies' moved an energy of adsorption by up to 0.03 eV (1.5%), a wider cell (where the site was the same) by 0.02 eV (0.8%), and more held layers by 0.02 eV (0.9%), where the percentages are of those energies' mean size. ", "method": "Plane-wave PAW DFT in our DFT code. rev-vdW-DF2 made the structures and vibrations, from starts that learned potentials proposed, and r²SCAN+rVV10, optB88-vdW and RPBE are single points on those structures. optB88-vdW is close kin to rev-vdW-DF2, so their agreement shows little. RPBE has no dispersion, so it binds large fragments too weakly, to the slab and to each other. A star marks what is adsorbed. Energies are electronic, with no zero-point energy unless they say so. PET-MAD ran with D3 dispersion. The slab is Mo100, with its lowest 50 atoms held, in a cell of 1.75 nm² by 25 Å, with a dipole correction. Its k-mesh is 2×2 shifted for structures and 3×3 for energies, which are extrapolated from a Gaussian smearing of 0.2 eV. Each energy had a search for lower electronic states. rev-vdW-DF2's also tested for a magnet, and the other methods have spin only where it found one. In a bond or a structure the slab's atoms are marked (s) and the layer's (l), and z is from the slab's highest atom under the layer alone. Atoms count as bonded within 1.22 times the sum of their covalent radii plus 0.1 Å, and hollows of different stacking aren't told apart. Wavenumbers are with the slab held still, so by the reduced mass the stretch of a bond to one of its atoms is too low, by up to about half where that atom is much the lighter. The layer is held still too, so the stretch of a heavy atom's bond to one of its light atoms can be several times too low. The layer's copies are spectators, and whatever the equation names is added to them. Every structure has that same count, which stay whole on the slab but are arranged anew, and its energy is taken against the layer alone, as its own search arranged it, which needn't be the lowest way. What is added can squeeze the spectators into the rest of a small cell, which can cost more than on a wide face at this coverage. Only a metal atom that is added, bare or in a complex, may bond to spectators, and not if one of its ligands is their like. Any other bond to one counts as another species, and so as another step. Whether such a layer would form, or last at a process's temperature, isn't tested here.", "the_layer_alone_in_rev-vdW-DF2": {"copies_by_their_bonds": {"H to 3 Mo": 16}}, "known_errors": ["Against 9 binding energies of H, O and small molecules on Ru, Rh and Ir, derived from measurements, the mean absolute error was 0.33 eV (29% of the mean size) in rev-vdW-DF2, 0.49 (43%) in r²SCAN+rVV10, 0.33 (29%) in optB88-vdW and 0.29 (25%) in RPBE. In rev-vdW-DF2, all of them were too strong. RPBE's error is mostly that of NH₃ and two alkanes, which it binds too weakly or not at all. In rev-vdW-DF2, 7 differences between them of over 0.2 eV (0.61 on average) were 25% off, and 100% had the right sign. So rev-vdW-DF2 missed our pass mark (0.2 eV and 25%, with differences under 50% off and 85% right in sign). Trends between faces are barely tested. No measured case had a halogen, a precursor or a large ligand, or was on Mo or a compound.", "In all 26 whole reactions that were checked against tabulated enthalpies (of metal halides, carbonyls and RuO₄), all four methods put the way from the gaseous precursor to the film too far uphill, by a mean 1.6 to 1.9 eV a molecule (47% to 57% of the mean size). Their spread doesn't show this error, and how it's shared among the steps is unknown.", "That check is of clean faces. Among spectators only two values were checked, water's binding among O on Ru and CO's barrier to burning among O on Rh (with 0.44 of a layer, against the measured 0.5), and the mean absolute error was 0.18 eV (20% of the mean size) in rev-vdW-DF2, 0.33 (37%) in r²SCAN+rVV10, 0.18 (21%) in optB88-vdW and 0.27 (30%) in RPBE. These are too few for a pass.", "A lower arrangement may exist. A fragment that is no step's reactant has seldom had such a start.", "Of 161 random states and tops on covered faces, a search twice as long from another seed found one lower by over 0.1 eV for 29 (18%), by 1.12 eV at most, and only a higher one for 25. It found one for 1 of the 2 that had none.", "In 14 random cases with no spin in the narrower cells, VASP's r²SCAN+rVV10 gave the saddles' heights over their two ends within 0.008 eV of this program's on average (1.0% of their mean size), and 0.04 eV at worst."], "search": "The learned potential PET-MAD relaxed 56 starts, and then 32 changes to the lowest. The starts brought the free molecule down onto the layer or into a hole in it, or took its poses from the clean face, so a lower form may lie behind a barrier. Another learned potential relaxed the lowest again. DFT relaxed 4 of the proposed structures.", "reaction": "MoO2(acac)2(g) → MoO2(acac)2*", "its_energy_eV": {"covered": {"rev-vdW-DF2": -5.6, "r²SCAN+rVV10": -6.24, "optB88-vdW": -5.59, "RPBE": -2.22, "range": "4.02 eV, 82% of their mean size (0.65 eV without RPBE)", "signs": "agree"}, "clean": {"rev-vdW-DF2": -6.0, "r²SCAN+rVV10": -6.67, "optB88-vdW": -5.95, "RPBE": -2.74}}, "rise_from_the_clean_face_eV": {"r²SCAN+rVV10": 0.43, "optB88-vdW": 0.36, "RPBE": 0.53, "signs": "agree"}, "entrance": "PET-MAD pressed the molecule through the layer onto the slab and lifted it off in several ways, and DFT relaxed only the highest point of the lowest one or two, with the height of its centre held and springs that keep its bonds from stretching far, which can raise it. A point whose layer then moved by over 0.8 Å is passed over, so the easiest way in may be lower. It lay 3.2 Å from the slab, and at -0.81 eV against the free molecule in rev-vdW-DF2. So no clear barrier over the gas was seen, but the potential may hide one further in. In rev-vdW-DF2 it takes 0.5 eV/Å to hold it there, so it's on a steep slope, and the top lies elsewhere.", "in_rev-vdW-DF2": {"bonded": "Mo to 4 Mo; C to 1 Mo (×2); O to 1 Mo; O to 3 Mo (×2)", "bonded_on_the_clean_face": "Mo to 4 Mo; C to 1 Mo (×2); C to 3 Mo; H to 1 Mo; O to 1 Mo; O to 3 Mo (×2)", "bonds_to_the_slab_Å": {"Mo1–Mo(s)": [2.76, 2.77, 2.84, 3.34], "C8–Mo(s)": [2.35], "C10–Mo(s)": [2.42], "O15–Mo(s)": [2.05], "O30–Mo(s)": [2.02, 2.13, 2.15], "O31–Mo(s)": [2.03, 2.07, 2.16]}, "own_bonds_Å": {"C2–C6": 1.5, "Mo1–O7": 2.08, "C6–O7": 1.28, "C6–C8": 1.42, "C8–C10": 1.48, "C10–C11": 1.53, "Mo1–O15": 2.22, "C10–O15": 1.4, "C16–C20": 1.5, "Mo1–O21": 2.05, "C20–O21": 1.29, "C20–C22": 1.4, "C22–C24": 1.4, "C24–C25": 1.5, "Mo1–O29": 2.05, "C24–O29": 1.29, "Mo1–O30": 2.18, "Mo1–O31": 2.11}, "bader_charge_e": -2.24, "bader_charges_e": {"Mo1": 1.68, "C2": 0.01, "C6": 0.75, "O7": -1.12, "C8": -0.21, "C10": 0.27, "C11": 0.02, "O15": -1.05, "C16": 0.02, "C20": 0.73, "O21": -1.11, "C22": -0.04, "C24": 0.73, "C25": 0.02, "O29": -1.1, "O30": -1.09, "O31": -1.08}, "work_function_eV": {"the_layer_alone": 4.84, "with_it": 3.96}, "wavenumbers_cm-1": "44 50 54 70 87 90 95 101 112 133 150 157 171 178 193 201 222 232 244 252 264 273 296 306 356 370 373 410 419 426 442 448 504 510 516 522 525 537 590 593 640 656 665 763 778 823 909 929 936 963 990 998 1001 1008 1008 1012 1016 1059 1169 1176 1190 1268 1340 1341 1343 1346 1357 1389 1408 1410 1411 1414 1415 1419 1422 1432 1453 1507 1518 2896 2927 2940 2943 2979 2997 2998 3002 3020 3029 3044 3051 3052 3114", "to_the_nearest_spectators_Å": ["H9–H(l) 2.20", "O15–H(l) 2.42", "H13–H(l) 2.45"], "structure_Å": "Mo1 0.00 0.00 2.15; C2 1.46 3.75 3.73; H3 1.45 3.61 4.82; H4 2.46 3.44 3.38; H5 1.31 4.81 3.49; C6 0.42 2.88 3.11; O7 0.54 1.62 3.33; C8 -0.65 3.46 2.37; H9 -0.82 4.51 2.64; C10 -1.90 2.71 2.11; C11 -3.07 3.13 3.01; H12 -2.77 2.94 4.06; H13 -3.31 4.19 2.91; H14 -3.97 2.54 2.79; O15 -1.78 1.32 2.09; C16 -2.54 -2.43 4.66; H17 -3.08 -1.64 5.20; H18 -2.39 -3.30 5.32; H19 -3.18 -2.74 3.81; C20 -1.25 -1.89 4.12; O21 -1.37 -0.79 3.45; C22 -0.04 -2.54 4.36; H23 -0.06 -3.45 4.96; C24 1.22 -2.06 3.97; C25 2.48 -2.77 4.39; H26 2.94 -3.22 3.49; H27 2.29 -3.55 5.13; H28 3.20 -2.04 4.78; O29 1.42 -1.02 3.23; O30 -0.12 -2.00 1.30; O31 1.78 0.66 1.24; Mo(s) 1.45 -1.15 0.11; Mo(s) 0.52 1.48 -0.13; Mo(s) -1.33 -1.16 -0.07; Mo(s) -2.21 1.43 0.09; Mo(s) -0.33 3.91 0.09; Mo(s) -0.31 -3.70 0.03; Mo(s) 3.27 1.40 -0.01; H(l) 0.08 5.72 1.03; H(l) -3.75 0.39 1.03; H(l) -2.65 5.61 1.03"}, "doubts": ["Some of these results are doubtful; see the notes after them."], "notes_on_the_results": {"doubts": ["In rev-vdW-DF2 1 of 4 starts of MoO2(acac)2* on the clean face didn't stay as they were. The lowest of those became MoO(acac)2* + O*, 0.04 eV below the given state, which may be short-lived."]}, "run_times": ["a search for a fragment's layers with the learned potential PET-MAD (142 atoms): 2,122 s on 16 vCPUs (AMD EPYC).", "anneals by molecular dynamics, and relaxations with a learned potential, and not DFT (116 atoms): 119 s on one shared H100.", "relaxations with a learned potential, and not DFT, 2 runs (116 to 147 atoms): 2 s each on one shared H100.", "rev-vdW-DF2 relaxation of a slab in our DFT code, 8 runs (116 to 147 atoms): 77 to 3,084 s each on 16 vCPUs (AMD EPYC, Intel Xeon).", "rev-vdW-DF2 single point on a slab in our DFT code, with a search for lower electronic states, 4 runs (116 to 147 atoms): 43 to 700 s each on 16 vCPUs (AMD EPYC).", "a search for a fragment's poses with the learned potential PET-MAD (131 atoms): 2,301 s on 16 vCPUs (AMD EPYC).", "a search for a fragment's poses among spectators with the learned potential PET-MAD (147 atoms): 2,275 s on 16 vCPUs (Intel Xeon).", "a run of our DFT code that needed more memory, 3 runs (116 to 147 atoms): 195 to 587 s each on 16 vCPUs (AMD EPYC, Intel Xeon).", "rev-vdW-DF2 single point on a slab in our DFT code, with a search for lower electronic states, 3 runs (116 to 147 atoms): 253 to 415 s each on 32 vCPUs (AMD EPYC).", "r²SCAN+rVV10 single point on a slab in our DFT code, with a search for lower electronic states, 4 runs (116 to 147 atoms): 295 to 1,859 s each on 16 vCPUs (AMD EPYC, Intel Xeon).", "optB88-vdW single point on a slab in our DFT code, with a search for lower electronic states, 4 runs (116 to 147 atoms): 85 to 366 s each on 16 vCPUs (AMD EPYC, Intel Xeon).", "RPBE single point on a slab in our DFT code, with a search for lower electronic states, 4 runs (116 to 147 atoms): 61 to 129 s each on 16 vCPUs (AMD EPYC).", "rev-vdW-DF2 force constants of an adsorbate by finite differences in our DFT code, 6 runs (147 atoms): 1,120 to 2,566 s each on 16 vCPUs (AMD EPYC, Intel Xeon).", "rev-vdW-DF2 relaxation with a molecule's height held in our DFT code, with the learned potential PET-MAD choosing the steps, 2 runs (147 atoms): 705 to 765 s each on 16 vCPUs (AMD EPYC)."]}